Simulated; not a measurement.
{"formula": "TlTaS3", "space_group": "Pnma", "property": "relaxed structure and ground state", "method": {"name": "PBE+D3", "program": "dft", "in_general": "The crystal is relaxed with density functional theory in a plane-wave PAW code, using PBE+D3, with spin. That is PBE, a GGA functional, with the D3(BJ) correction for dispersion forces. DFT starts from a learned potential's guess (PET-MAD or PET-OMat) where that lies near the starting structure, and from the starting structure too where the guess goes far. A few collinear magnetic orders are tried wherever a moment survives, and the relaxation keeps the starting symmetry unless such an order lowers it. All this is at 0 K, for perfectly ordered crystals, without zero-point energy, spin–orbit coupling or a Hubbard U.", "caveats": ["Spin–orbit coupling, which is left out, may narrow or close this gap. In our tests on 202 insulators with thallium, pooled over methods from PBE and r²SCAN to hybrids and G₀W₀, it took 0.15 eV off the gap in the median, and up to 1.0."]}, "values": {"volume_Å3_per_atom": 22.64, "density_g_per_cm3": 7.06, "formation_energy_eV_per_atom": -0.831, "band_gap_eV": 0.29, "least_direct_gap_eV": 0.32, "magnetic_order": "none"}, "structure": {"cell": {"a": 9.13, "b": 3.484, "c": 14.233}, "sites": [["Tl", "4c", 0.0318, 0.25, 0.1711], ["Ta", "4c", 0.3391, 0.25, 0.93], ["S", "4c", 0.242, 0.25, 0.7844], ["S", "4c", 0.3134, 0.25, 0.5005], ["S", "4c", 0.4738, 0.25, 0.1002]], "relaxed_in": "PBE+D3", "starting_structure": "a measured one from the Crystallography Open Database", "before_relaxation": {"space_group": "Pnma", "cell": {"a": 9.228, "b": 3.503, "c": 14.209}, "sites": [["Tl", "4c", 0.0272, 0.25, 0.1708], ["Ta", "4c", 0.3393, 0.25, 0.9306], ["S", "4c", 0.2454, 0.25, 0.7854], ["S", "4c", 0.3105, 0.25, 0.5015], ["S", "4c", 0.4758, 0.25, 0.1]]}}, "measured": ["Measured at an unlisted temperature: a = 9.228 Å, b = 3.503 Å and c = 14.209 Å (Teske et al., Zeitschrift für anorganische und allgemeine Chemie 628, 1511, 2002; COD 1535386). The relaxed volume is 1.4% smaller. In the measured cell, the relaxed fractional coordinates put every atom within 0.05 Å of its measured place."], "notes_on_the_results": {"notes": ["Relaxed TlTaS₃: space group Pnma, 20 atoms in the primitive cell, 22.64 Å³ per atom, 7.06 g/cm³", "Neighbours: Tl has 8 S at 3.11 to 3.31 Å and 2 Tl at 3.48 Å. Ta has 6 S at 2.25 to 2.72 Å [TaS₆ octahedron, uneven bonds, angles 81 to 99°]. S1 has 1 Ta at 2.25 Å and 4 Tl (2 at 3.11 and 2 at 3.15 Å). S2 has 2 Ta at 2.45 Å (91° apart) and 3 Tl (1 at 3.15 and 2 at 3.31 Å). S3 has 3 Ta (2 at 2.48 and 1 at 2.72 Å) and 1 Tl at 3.30 Å. The shortest Ta–Ta distance is 3.48 Å.", "Formation energy: −0.831 eV per atom, from hcp Tl (space group P6_3/mmc), bcc Ta (space group Im-3m) and orthorhombic S₈ (space group Fddd).", "Magnetism: no moments survive from a start with parallel spins.", "Band gap (PBE+D3): 0.29 eV, indirect, from Γ to a point near k = (0.25, 0, 0). At their nearest, the two edges' k-points lie 0.17 Å⁻¹ apart. The least direct gap is 0.32 eV, at a point near k = (0.17, 0, 0). Spin–orbit coupling, which is left out, may narrow or close this gap. In our tests on 202 insulators with thallium, pooled over methods from PBE and r²SCAN to hybrids and G₀W₀, it took 0.15 eV off the gap in the median, and up to 1.0. Here k is in the reciprocal axes of the conventional cell."]}, "run_times": {"this_calculation": ["PBE+D3 single point, 4 runs (20 atoms): from 9 s (36 k-points, light settings) to 15 s (20 k-points, spin-polarised) on 4 vCPUs (AMD EPYC), summing to 51 s.", "PBE+D3 relaxation, 2 runs (20 atoms): 7 s (84 k-points, 2 steps) and 27 s (42 k-points, 10 steps) on 16 vCPUs (AMD EPYC).", "PBE+D3 single point with band energies (20 atoms, 60 k-points, bands at 88 k-points): 14 s on 16 vCPUs (AMD EPYC).", "PBE+D3 single point with band energies, 3 runs (20 atoms, 60 k-points): from 9 s to 13 s (both of those: bands at 7 k-points) on 4 vCPUs (AMD EPYC), summing to 32 s.", "s-dftd3, D3 dispersion energies at several volumes (20 atoms): 1 s on 4 vCPUs (AMD EPYC).", "Together these used 18 vCPU-minutes."]}}